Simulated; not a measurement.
{"material": "amorphous Y₂O₃ on SiGe₃", "family": "amorphous insulators on silicon, germanium and other cubic channels", "design": {"channel": "SiGe3", "host": "Y", "guest": null, "share": 0.1, "nitrogen": 0}, "what": "band alignment of amorphous Y₂O₃ and SiGe₃(001), as the mean of 10 stacks", "method": "A stack is periodic, with two abrupt interfaces on SiGe₃(001), and has no native oxide, interlayer, hydrogen or fixed charge. The insulator has just enough extra anions to take the electrons of the faces' cut bonds. The channel is an unstrained, ordered cell of eight atoms, and not a random alloy. The insulator was melted and quenched between the faces by the learned potential PET-MAD, with every mass set to 25 u, under restraints that keep the channel whole, its back bonds free of anions, the anions apart and the film unpolarised. Then r²SCAN relaxed it for up to about eight steps at one k-point, with the channel's inner planes held, and lined up the two sides by the potentials at their atoms. The insulator's edges are medians over 6 cells of the glass alone, which PET-MAD quenched and r²SCAN relaxed. They are from PBE0 with 1/ε∞ of exact exchange, in one snapshot of PET-MAD's zero-point and 300 K vibrations. The channel's edges are HSE06's at r²SCAN's lattice, with the valence edge raised as spin–orbit coupling raises r²SCAN's. The code is our DFT code, but for the channel's lattice and spin–orbit shift and the glass's ε∞, which are VASP's. The optical permittivity is from r²SCAN in VASP.", "check_against_measurements": {"summary": "This method failed its check, against internal photoemission from one group on 12 channels and photoemission from seven groups on silicon. Between channels, a change in the insulator's conduction edge over the channel's valence edge was 0.68 eV off (root mean square), where 0.5 was allowed and predicting no change gives 0.70. A change of insulator was 0.69 eV off for electrons, against 0.64, and 0.87 for holes, against 0.92. Without silica, both were about twice as far off as predicting no change. Against internal photoemission, the conduction edges of insulators other than silica lay 0.5 eV too low on silicon, on average, and 0.5 eV too high on germanium. Barriers for holes were 0.7 eV too high on average, and Al₂O₃'s and HfO₂'s on silicon 0.9 to 2.3 eV too high. Nine of the alloy channels weren't compared, SiGe among them. The channel's gap, which the barrier for electrons subtracts, is unchecked, as are the density, the permittivity and the bonds.", "properties": {}}, "caveats": ["The potential feels no long-range field, and it sets where the ions near the interface end up, and so the interface's dipole. Melting eight pairs again in r²SCAN moved their mean barriers by up to 0.7 eV, and the standard errors leave that out.", "A stack has a gap if r²SCAN gives it over 0.3 eV at its one k-point. The others are averaged in, and the mean is unsound if they are the majority.", "By our own rule, a cell is partly crystallised if its cations' strongest Bragg peak is over half a perfect crystal's. Glassy ones have 0.15 to 0.4 of it, and some lie between.", "The hybrid's gaps of these glasses can miss those of real films by about 2 eV either way. Silica's is 9.9 eV against a measured 8.9 (Afanas'ev and Stesmans, 2000)."], "percent_of_stacks_with_a_gap": 100.0, "channel_gap_ev": 0.817, "values": {"electron_barrier_ev": 2.271, "hole_barrier_ev": 2.374, "insulator_gap_ev": 5.463, "density_g_cm3": 4.997, "optical_permittivity": 3.81}, "standard_errors_of_sampling": {"electron_barrier_ev": 0.1, "hole_barrier_ev": 0.084, "insulator_gap_ev": 0.091, "density_g_cm3": 0.03, "optical_permittivity": 0.018}, "standard_deviation_between_stacks_ev": 0.245, "with_the_glass_edges_from": {"r2scan": {"electron_barrier_ev": 1.608, "hole_barrier_ev": 1.334}, "hse06": {"electron_barrier_ev": 1.879, "hole_barrier_ev": 2.059}, "dielectric_dependent_pbe0_at_rest": {"electron_barrier_ev": 2.257, "hole_barrier_ev": 2.535}}, "partly_crystallised_but_counted_with_the_rest": {"stacks": "1 of 10", "cells_of_the_glass": "3 of 6"}, "definitions": "The barrier for holes is the channel's valence edge less the insulator's, and that for electrons is the insulator's conduction edge less the channel's. By our own rule, the glass's valence edge passes over one filled level for every 20 anions, which in oxides usually puts it 0.2 to 0.7 eV under the highest, and with nitrogen can put it further. Its conduction edge passes over up to as many empty levels that are spread over fewer than ten atoms.", "run_times": ["r²SCAN and HSE06 on the channel's crystal in our DFT code (8 atoms): 227 s on 16 vCPUs (AMD EPYC).", "melt, quench and vibrations of the glass with PET-MAD, 6 runs (100 atoms): 794 to 1,457 s each on 4 vCPUs (AMD EPYC, Intel Xeon).", "r²SCAN relaxation of the glass in our DFT code, 6 runs (100 atoms): 71 to 793 s each on 16 vCPUs (AMD EPYC, Intel Xeon).", "levels of the glass in our DFT code, once with HSE06 and twice with dielectric-dependent PBE0, 6 runs (100 atoms): 268 to 374 s each on 16 vCPUs (AMD EPYC, Intel Xeon).", "melt and quench of the insulator on the channel with PET-MAD, 10 runs (219 atoms): 1,031 to 1,773 s each on 16 vCPUs (AMD EPYC).", "r²SCAN relaxation of the stack in our DFT code, 10 runs (219 atoms): 198 to 738 s each on 16 vCPUs (AMD EPYC, Intel Xeon)."]}